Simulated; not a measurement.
{"formula": "Fr2YbI4", "space_group": "I4/mmm", "property": "band gap", "method": {"name": "HSE06, without phonons or spin–orbit coupling, but for the values that name the coupling", "program": "dft", "known_error": "In our tests on two compounds of divalent ytterbium, HSE06's gap without spin–orbit coupling was 0.3 and 0.85 eV narrower than the measured one."}, "notes": ["The change that spin–orbit coupling makes to the gap is from HSE06 made self-consistent with it.", "HSE06 puts ytterbium's filled 4f levels too high, so a gap that starts from them is too narrow, and far too narrow with the coupling.", "The remaining notes are on the crystal's structure and ground state.", "Nearly all the compounds of Fr from which the hull is built are copies of like elements' compounds, so a missing competing phase is likelier than usual.", "r²SCAN binds trivalent Yb too weakly, by about 0.6 eV for each Yb atom beyond its usual error, and divalent YbCl₂ by 0.4, in our tests against measurement.", "r²SCAN puts ytterbium's filled 4f states too high, so the real gap may be much wider than r²SCAN's.", "The ground state's two gaps alone don't show whether spin–orbit coupling has inverted the bands."], "structure": {"cell": {"a": 6.05, "c": 19.329}, "sites": [["Fr", "4e", 0, 0, 0.3598], ["Yb", "2a", 0, 0, 0], ["I", "4c", 0, 0.5, 0], ["I", "4e", 0, 0, 0.1608]], "relaxed_in": "r²SCAN+rVV10", "starting_structure": "a guess, made by putting other elements into another crystal's structure, with its cell estimated from like compounds, by learned potentials and a fit to DFT's volumes"}, "values": {"band_gap_eV": 3.04, "gap_type": "direct", "valence_top_at": "Γ", "conduction_bottom_at": "Γ", "least_direct_gap_eV": 3.04, "band_gap_with_spin_orbit_eV": 2.43, "least_direct_gap_with_spin_orbit_eV": 2.43}, "ground_state": {"method": "r²SCAN+rVV10", "program": "dft", "energy_above_hull_meV_per_atom": 12, "band_gap_eV": 0.93, "band_gap_with_spin_orbit_eV": 0.4, "magnetic_order": "none"}, "run_times": {"this_property": ["HSE06 single point with band energies, 2 runs (7 atoms, bands at 4 k-points): 2.1 min (3×3×3 k-mesh) and 4.4 min (75 k-points) on 32 vCPUs (Intel Xeon).", "HSE06 single point with band energies (7 atoms, 16 k-points, bands at 2 k-points): 2.1 min on 16 vCPUs (Intel Xeon).", "HSE06+SOC single point (7 atoms, 3×3×3 k-mesh): 5.0 min on 32 vCPUs (Intel Xeon).", "Together these used 6.7 vCPU-hours."]}}